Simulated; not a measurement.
{"formula": "Sr2NF", "space_group": "Fd-3m", "property": "point defect", "of": {"defect": "C on N's site"}, "method": {"name": "DD-RSH-CAM supercell at one k-point, with the atoms held where r²SCAN left them after a search in PBEsol, and corrected for its size", "program": "VASP 6.6.1, with our DFT code for the band gap and the permittivities, and pydefect 0.10.1 for the correction", "known_error": "Four deep acceptors' levels were 0.4 to 1.2 eV deeper than measured."}, "notes": ["VASP then ran DD-RSH-CAM on four of the defect's structures and on the perfect cell, with the atoms held. Those are the states that were stable in r²SCAN or might become so, and the hybrid hasn't tested any other charge. The valence-band top is the perfect cell's highest level, moved by r²SCAN's step from its k-point to the true top, and the gap of 3.3 eV is DD-RSH-CAM's by our DFT code. DD-RSH-CAM's share of exact exchange falls from 100% at short range to 23% at long range, which is the inverse of the crystal's electronic permittivity, and is half way between at 0.4 Å.", "Each charge's spin was chosen in PBEsol, at a k-point that splits degenerate levels, so a higher one may be the true one. Only the nearest neighbours are listed, so longer bonds may be left out.", "In our tests on seven alkali halides, DD-RSH-CAM's gap was within 0.45 eV of the measured one in five, and 0.8 and 1.3 eV too wide in the two fluorides. So this gap may be too wide, and levels may lie nearer one edge or both than is given.", "The remaining notes are on the crystal's structure and ground state.", "The gap in r²SCAN is typically 20 to 30% too narrow, by our tests."], "caution": "Some of these results are doubtful; see the notes after them.", "values": {"host_band_gap_eV": 3.3, "stable_charges": null, "transition_levels": [{"charges": "+2/+1", "above_valence_band_eV": null, "below_conduction_band_eV": null}, {"charges": "+1/0", "above_valence_band_eV": 1.69, "below_conduction_band_eV": 1.6}, {"charges": "0/-1", "above_valence_band_eV": 2.6, "below_conduction_band_eV": 0.7}]}, "structure": {"origin_choice": 2, "cell": {"a": 10.644}, "sites": [["Sr", "32e", 0.2411, 0.2411, 0.2411], ["N", "16c", 0, 0, 0], ["F", "16d", 0.5, 0.5, 0.5]], "relaxed_in": "r²SCAN", "starting_structure": "a calculated one from the Open Quantum Materials Database"}, "ground_state": {"method": "r²SCAN", "program": "our DFT code", "energy_above_hull_meV_per_atom": 0, "magnetic_order": "none"}, "notes_on_the_results": {"notes": ["Charges from +3 to −1 were calculated, in a supercell of 64 atoms whose images lie 10.6 Å apart. There, at one mean-value k-point, away from Γ, VASP relaxed 15 defect structures with PBEsol, and then, with r²SCAN, the best at each charge that the defect held. A relaxation stops, often at its first step in the second functional, once it is predicted to gain under 4 meV more in the first or 8 meV in the second, and that gain is counted. One that runs out of steps may have up to 50 meV left. The size correction (after Kumagai and Oba) uses a static permittivity of 21.", "The study in r²SCAN has these doubts. At a charge of +2, but for the move of the valence-band top to HSE06's, holes are bound hardly more deeply than in the perfect crystal, if at all, and may lie on the host. So that charge isn't counted. Whether a charge more positive than +1 is stable isn't known, since that turns on an energy that this method can't give. The hybrid ran only on its structures, so a level beside a charge of +2 isn't settled here either.", "As the Fermi level rises through the gap, the defect's charge seems to go from +2 to +1, then 0, then −1. (+2/+1) isn't settled, and came out 0.54 eV above the valence-band top and 2.76 eV below the conduction-band bottom. (+1/0) lies 1.69 eV above the valence-band top and 1.60 eV below the conduction-band bottom. (0/−1) lies 2.60 eV above the valence-band top and 0.70 eV below the conduction-band bottom.", "Counting from the valence-band top, the study from r²SCAN's energies, in HSE06's gap of 2.4 eV, has (+2/+1) at 0.36 eV; (+1/0) at 1.08 eV; (0/−1) at 1.99 eV. That puts (+2/+1) 2.09 eV, (+1/0) 1.37 eV and (0/−1) 0.46 eV below HSE06's conduction-band bottom. Not all of that study's levels are settled.", "At a charge of −1, it has 6 Sr at 2.60 Å, where N had 6 Sr at 2.57 Å. At a charge of 0, with one unpaired electron and 74% of the atoms' spin on one C, it has 6 Sr at 2.65 Å, where N had 6 Sr at 2.57 Å. At a charge of +1, with two unpaired electrons and 74% of the atoms' spin on one C, it has 6 Sr at 2.70 to 2.73 Å, where N had 6 Sr at 2.57 Å. At a charge of +2, with three unpaired electrons and 65% of the atoms' spin on one C, it has 6 Sr at 2.74 Å, where N had 6 Sr at 2.57 Å.", "Another form of this crystal is 2 meV per atom lower, so this one may be unstable to a distortion that this supercell can't hold."]}, "run_times": {"this_property": ["Our DFT code, r²SCAN DFPT permittivity and Born charges with their ground state (16 atoms, 4×4×4 k-mesh, further k-points of its own for the field's response): 20 s on 16 vCPUs (AMD EPYC).", "Our DFT code, RPA@r²SCAN dielectric matrix at one q-point with its ground state (16 atoms, 1 k-point, 1,258 empty bands, 150 eV screening cutoff): 17 s on 16 vCPUs (AMD EPYC).", "Our DFT code, DD-RSH-CAM single point (16 atoms, 3×3×3 k-mesh): 19 s on 16 vCPUs (AMD EPYC).", "Our DFT code, DD-RSH-CAM's screened stand-in single point with band energies (16 atoms, 3×3×3 k-mesh, bands at 2 k-points): 32 s on 16 vCPUs (AMD EPYC).", "Our DFT code, r²SCAN single point (16 atoms, 3×3×3 k-mesh): 6 s on 4 vCPUs (AMD EPYC).", "Our DFT code, HSE06 single point with band energies (16 atoms, 3×3×3 k-mesh, bands at 2 k-points): 37 s on 16 vCPUs (AMD EPYC).", "Our DFT code, r²SCAN single point with band energies (16 atoms, 4×4×4 k-mesh, bands at 4 k-points): 9 s on 4 vCPUs (AMD EPYC).", "Our DFT code, r²SCAN DFPT Γ-point phonons, permittivity and Born charges with their ground state (16 atoms, 4×4×4 k-mesh, further k-points of its own for the field's response): 23 s on 16 vCPUs (AMD EPYC).", "pydefect, finite-size charge corrections, 20 runs: 2 to 3 s each on 4 vCPUs, summing to 50 s.", "Its runs, timed or not, include those on the perfect crystal, and the semilocal search for the defect's structures."]}}